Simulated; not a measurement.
{"formula": "Rb2Ce2PuS6", "space_group": "C2/m", "property": "band gap", "method": {"name": "HSE06, without phonons or spin–orbit coupling", "program": "dft", "known_error": "We have no test on such magnets, and in our tests on four magnetic dioxides of actinides HSE06 missed the measured gap by 0.3 eV on average."}, "notes": ["HSE06 with spin–orbit coupling isn't set up here for magnets.", "Spin–orbit coupling, which is left out, splits a partly filled f shell, and may change this gap markedly.", "Coordinates of k are in the reciprocal axes of the conventional cell.", "The remaining notes are on the crystal's structure and ground state.", "r²SCAN leaves the 4f electron of trivalent Ce at the Fermi level, which can make an insulator a metal. A partly filled 4f shell has several states in r²SCAN, and a calculation can end in one that is up to 0.1 eV per atom above the lowest.", "A partly filled 5f shell has several states in r²SCAN, and a calculation can end in one that is up to 0.1 eV per atom above the lowest, with another gap and another ranking of the magnetic orders.", "r²SCAN+rVV10 can give a metal moments that are too large, or that the real one lacks, and can choose the wrong order."], "caution": "The crystal's structure or ground state is in some doubt; see the notes after the results.", "values": {"band_gap_eV": 0.88, "gap_type": "direct", "valence_top_at": "zone-boundary point k = (0, 0, 0.5)", "conduction_bottom_at": "zone-boundary point k = (0, 0, 0.5)", "least_direct_gap_eV": 0.88, "band_gap_with_spin_orbit_eV": null}, "structure": {"cell": {"a": 7.15, "b": 12.422, "c": 8.042, "beta": 107.28}, "sites": [["Rb", "4g", 0, 0.1668, 0], ["Ce", "4h", 0, 0.3341, 0.5], ["Pu", "2c", 0, 0, 0.5], ["S", "4i", 0.2664, 0, 0.3104], ["S", "8j", 0.2275, 0.1678, 0.6893]], "relaxed_in": "r²SCAN+rVV10", "starting_structure": "a calculated one from the Alexandria database"}, "ground_state": {"method": "r²SCAN+rVV10", "program": "dft", "energy_above_hull_meV_per_atom": 23, "band_gap_eV": 0.0, "band_gap_with_spin_orbit_eV": 0.0, "magnetic_order": "ferromagnetic", "kind_of_order_is_decided_in_this_method": false}, "notes_on_the_results": {"notes": ["Both edges belong to the majority spin.", "The valence bands are as high at Γ, to within 0.01 eV.", "The conduction bands are as low at the zone-boundary point k = (0, 1, 0), to within 0.01 eV.", "The structure was relaxed as a metal's, since r²SCAN+rVV10 leaves it no gap.", "The remaining notes are on the crystal's structure and ground state.", "The ground state's moments on plutonium are the spins alone, without the orbital moments that spin–orbit coupling brings. The real moments on plutonium, and their order, may be quite different, or they may vanish.", "The magnetic order is undecided, since the lowest states are too close to rank with confidence.", "The ground state's Fermi level lies less than 0.1 eV below a gap of about 0.5 eV, with 1 hole between them for every 11 atoms. r²SCAN puts the filled 5f levels of plutonium too high and the empty ones too low, which can close a gap, and then makes its magnetic order unreliable."]}, "run_times": {"this_property": ["HSE06 single point with band energies, 2 runs (11 atoms, 48 k-points, bands at 5 k-points, spin-polarised): 25 to 29 min each on 16 vCPUs (Intel Xeon).", "HSE06 single point with band energies (11 atoms, 48 k-points, bands at 5 k-points, spin-polarised): 6.8 min on 32 vCPUs (Intel Xeon).", "PBEsol+U single point, 2 runs (11 atoms, 8 k-points, spin-polarised): 20 s to 3.0 min each on 4 vCPUs (Intel Xeon).", "PBEsol+U search for the lowest filling of the orbitals (11 atoms, 8 k-points, spin-polarised, light settings): 57 s on 4 vCPUs (Intel Xeon).", "Together these used 18 vCPU-hours."]}}